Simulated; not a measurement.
{"material": "amorphous In₇₉Zn₁₁Al₁₀ oxide", "nominal_atomic_percent": {"Al": 4.09, "In": 32.31, "O": 59.1, "Zn": 4.5}, "how_its_cells_were_made": "The learned potential PET-MAD-S 1.6 cooled 6 melts of about 99 atoms (starting temperature 3100 to 3600 K) at 69 to 230 K/ps, with its pressure corrected to DFT's, to 45% of their starting temperature, and then to 300 K in a few ps. VASP, in r²SCAN+rVV10 without spin, then relaxed each glass's atoms and volume at 0 K. Springs kept the hot anions from pairing. So fast a quench leaves more disorder than a real glass has, and the composition may really crystallise or unmix.", "cell": "Number 3 of 6. One cell's values scatter about the glass's.", "atoms_in_the_cell": {"Al": 4, "In": 32, "O": 58, "Zn": 4}, "structure": {"method": "A learned potential's quench, last relaxed in r²SCAN+rVV10 by our DFT code.", "cubic_cell_side_angstrom": 10.752, "positions_angstrom": {"Al": [[0.51, 7.2, 1.07], [8.27, 8.81, 0.48], [5.82, 8.85, 8.84], [5.04, 7.04, 4.65]], "In": [[4.27, 1.51, 3.43], [1.48, 3.17, 6.27], [10.21, 6.26, 5.84], [2.86, 10.74, 8.65], [2.22, 7.77, 6.97], [7.24, 0.93, 4.32], [1.95, 5.51, 3.79], [8.39, 6.57, 2.67], [5.26, 6.24, 1.93], [10.54, 0.02, 6.34], [3.64, 3.95, 0.45], [9.05, 0.99, 1.16], [10.03, 9.3, 3.23], [8.04, 8.65, 5.92], [8.84, 3.01, 7.36], [6.67, 3.35, 9.96], [8.23, 10.72, 8.73], [6.19, 9.11, 2.69], [1.19, 5.29, 8.86], [7.05, 3.36, 2.31], [5.89, 1.56, 7.13], [0.54, 2.1, 9.34], [5.27, 0.56, 0.35], [10.59, 8.59, 9.0], [7.86, 6.42, 8.72], [2.49, 8.83, 3.96], [9.79, 3.43, 4.02], [3.4, 7.83, 10.29], [0.02, 4.19, 1.01], [1.2, 1.28, 3.63], [4.59, 5.51, 7.89], [1.82, 10.15, 1.12]], "O": [[7.81, 4.43, 8.64], [6.6, 9.62, 7.43], [0.02, 1.92, 5.31], [5.85, 2.88, 3.91], [3.86, 9.64, 0.53], [5.99, 4.52, 0.97], [0.85, 5.81, 2.15], [4.73, 4.03, 9.41], [4.45, 7.9, 3.07], [2.92, 6.66, 8.65], [3.57, 6.08, 0.74], [1.75, 3.73, 10.31], [2.85, 2.66, 4.58], [9.62, 7.84, 1.48], [5.05, 3.44, 6.83], [7.31, 1.82, 8.67], [3.99, 5.5, 3.98], [1.27, 8.44, 2.32], [0.02, 3.75, 7.9], [4.64, 1.14, 8.96], [9.9, 1.18, 8.0], [5.82, 0.33, 2.62], [0.32, 6.89, 7.67], [4.07, 2.13, 1.32], [0.02, 5.94, 10.5], [0.84, 10.04, 4.69], [2.11, 1.74, 7.73], [9.31, 7.52, 4.32], [1.46, 7.19, 5.06], [9.35, 10.18, 10.42], [1.29, 8.3, 10.53], [5.22, 0.57, 5.37], [8.8, 10.26, 4.8], [1.62, 0.54, 10.2], [6.55, 6.03, 3.68], [5.48, 6.12, 6.13], [0.65, 3.08, 2.69], [1.35, 9.57, 7.67], [9.35, 9.38, 7.44], [7.01, 1.89, 0.68], [2.65, 4.54, 7.34], [5.87, 7.07, 8.95], [2.82, 0.02, 3.03], [8.75, 4.39, 5.59], [4.1, 9.05, 8.53], [8.27, 6.73, 6.71], [0.06, 0.23, 2.12], [6.64, 9.73, 10.19], [6.92, 7.59, 1.37], [0.55, 4.66, 5.04], [3.8, 8.25, 5.61], [7.72, 1.77, 6.12], [8.14, 9.86, 2.01], [9.81, 2.6, 0.02], [8.7, 7.89, 9.73], [6.31, 8.49, 4.75], [8.53, 2.0, 3.05], [8.86, 4.59, 2.33]], "Zn": [[4.54, 3.91, 5.03], [3.63, 2.87, 8.21], [5.14, 9.55, 6.03], [7.15, 5.39, 5.58]]}}, "density": {"method": "The volume that VASP's r²SCAN+rVV10 gave after the learned potential's quench.", "known_error": "It was 4% from the measured density (root mean square) in 45 oxide glasses and dense films.", "g_per_cm3": 6.64}, "thermal_conductivity": {"method": "Calculated by the harmonic theory of Allen and Feldman, in r²SCAN+rVV10 without spin, by our plane-wave PAW DFT code. That relaxed the cell's atoms again at its volume, to 0.003 eV/Å, and found its force constants by perturbation theory, at 500 eV and Γ. They were interpolated to 4×4×4 wavevectors, with the long-ranged forces of the Born charges. A mode's diffusivity sums its couplings to the others by the heat flux, and we gave that sum's delta function a Gaussian's standard deviation of 1.1 meV, which is four spacings of the lower half of the modes. The modes have Bose–Einstein statistics, and the structure is frozen at every temperature. Anharmonicity, the long free paths of sound waves, any electrons' heat and a film's interfaces are left out.", "known_error": "It usually reads low, and it failed its check on films. For about 55 bulk oxide glasses at room temperature, it gave a median 0.8 of the measured value, and 0.65 to 1.1 for eight in ten. About a quarter of those were measured as diffusivities, which we multiplied by our own heat capacities. For 19 oxide and nitride films the median was 0.8 too, but that range was 0.5 to 1.6, and it predicted the changes between one laboratory's films no better than assuming none. In–Zn and In–Ga–Zn oxides read 0.45 to 0.75, and no oxide of Hf or Zr could be checked. Other temperatures are nearly unchecked, and the cold values can be much lower still, as Si₃N₄'s was at 100 K.", "at_300_k_w_per_m_k": 0.825, "along_x_y_and_z_at_300_k_w_per_m_k": [0.798, 0.866, 0.811], "by_temperature_w_per_m_k": {"100 K": 0.454, "150 K": 0.603, "200 K": 0.706, "250 K": 0.777, "300 K": 0.825, "400 K": 0.883, "500 K": 0.914, "600 K": 0.932}}, "dielectric_response": {"method": "Perturbation theory in r²SCAN+rVV10 by our DFT code, on a shifted 2×2×2 mesh, with the ions' part from the harmonic modes at Γ. One soft mode can dominate that part in a cell.", "known_error": "These weren't themselves checked against measurements. In 356 oxide cells both constants were a median 2% above those of a method in VASP, whose static constant erred by about 25% against measured oxides. That one was 1.6 to 1.8 times too high for five of nine films with much La or Zr, and only 0.4 to 0.6 of the four highest measured constants, those of Nb₂O₅, SrTa₂O₆, LaLuO₃ and a bismuth borate.", "electronic_dielectric_constant": 4.39, "static_dielectric_constant": 15.5, "mean_born_charges_e": {"Al": 2.98, "In": 3.26, "O": -2.15, "Zn": 2.11}}, "notes_on_the_results": {"remarks": ["1 of the 6 melts showed Bragg peaks at first, and ended amorphous only when cooled again, faster."]}, "run_times": ["r²SCAN+rVV10 relaxation, perturbation theory with a field and Allen–Feldman sums in our DFT code (98 atoms): 686 s on 16 vCPUs (AMD EPYC)."]}